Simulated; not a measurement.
{"formula": "La3AlVSe7", "space_group": "P6_3", "property": "altermagnetism and spin splitting", "method": {"name": "r²SCAN+rVV10", "program": "dft", "known_error": "Its classing of a given order agreed with a second analysis for all 137 antiferromagnets in our tests, and r²SCAN overstated the largest splitting by 40% in the one metal that we set against photoemission (Yang et al., arXiv:2405.12575)."}, "notes": ["These values belong to the calculated collinear order, which may well not be the real one, and another order would have others.", "The remaining notes are on the crystal's structure and ground state.", "Without a U, the gap in r²SCAN+rVV10 of a compound with moments on an open d shell can be several times too narrow.", "r²SCAN+rVV10 can choose the wrong magnetic order, or give one to a crystal that really has none."], "caution": "Some of these results are doubtful; see the notes after them.", "structure": {"cell": {"a": 10.468, "c": 6.445}, "sites": [["La", "6c", 0.1544, 0.3759, 0], ["Al", "2b", "1/3", "2/3", 0.4177], ["V", "2a", 0, 0, 0.315], ["Se", "2b", "1/3", "2/3", 0.7826], ["Se", "6c", 0.098, 0.2341, 0.5666], ["Se", "6c", 0.0915, 0.5684, 0.2777]], "relaxed_in": "r²SCAN+rVV10", "starting_structure": "a guess, made by putting other elements into another crystal's structure, and relaxing or resizing it with learned potentials"}, "values": {"is_altermagnet": true, "largest_spin_moment_within_a_sphere_μB": 2.36, "wave_type": "g", "mean_splitting_in_the_top_1_eV_of_filled_states_eV": 0.004, "mean_splitting_in_the_bottom_1_eV_of_empty_states_eV": 0.006, "largest_splitting_in_those_filled_states_eV": 0.031, "is_clearly_below_other_sorts_of_order": false, "best_other_order_less_best_altermagnet_meV_per_magnetic_atom": 0.0}, "ground_state": {"method": "r²SCAN+rVV10", "program": "dft", "energy_above_hull_meV_per_atom": 0, "magnetic_order": "antiferromagnetic"}, "notes_on_the_results": {"notes": ["In the calculated order, spins are opposed in all of the V–V pairs at 3.22 Å. The real crystal's pattern can be another.", "It is an altermagnet, of g-wave type. No translation or inversion takes one spin's atoms to the other's, but a sixfold screw rotation does. So the two spins' bands are split, with a sign that changes across four surfaces through Γ. Of the orders that were searched, the best that isn't an altermagnet lies within 0.5 meV per V of it, which is too close to rank. That compares the best order of each sort on the structure and k-points of the search's rougher runs, and so leaves out what each gains by relaxing. The two oppose about the same shares of the near pairs of spins, so a list of orders by those shares may show them as one. An order that alternates from cell to cell is no altermagnet. For each of the 3 distinct ways to double the cell, the one that is most like this order was also run, with no atom moved from this order's own relaxed structure. The lowest of those, which alternates across the (100) planes, lies within 0.5 meV per V of it, which is too close to rank. The energy that is given for the best other order counts the lowest of the doubled cells too.", "The splittings leave out spin–orbit coupling, and are between each band and the same band of the other spin at its k-point. A mean splitting is over a mesh of 251 k-points that is skewed to keep off the planes where symmetry allows no splitting. The largest splitting found in the top 1 eV of the filled states is 0.031 eV, between −0.29 and −0.26 eV from the valence top, at a point near k = (0.32, 0.3, 0.28). Bands are paired in order of energy, which understates a splitting where they cross. Here k is in the reciprocal axes of the conventional cell."]}, "run_times": {"this_property": ["r²SCAN+rVV10 single point with band energies (24 atoms, 96 k-points, bands at 125 k-points, spin-polarised): 3.6 min on 16 vCPUs (AMD EPYC).", "r²SCAN+rVV10 single point, 3 runs (48 atoms, 48 k-points, spin-polarised): 83 s to 2.3 min each on 16 vCPUs, summing to 5.5 min.", "Together these used 2.4 vCPU-hours."]}}